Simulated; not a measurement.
{"material": "amorphous SiO₂/largely crystalline HfO₂ with an oxide layer of 75% Ta and 25% Mo", "family": "dipole layers between amorphous silica and largely crystalline hafnia", "design": {"dopant": "Mo", "codopant": "Ta", "share": 75}, "added_cations_1e14_per_cm2": {"Mo": 1.81, "Ta": 5.44}, "method": "Learned potentials made this structure. NEP89 quenched the two films, and PET-MAD relaxed them, and then, with every mass set to 25 u, melted the middle of the stack at 5000 K, held it at 3200 K for 4.5 ps, cooled it to 1400 K in 9 ps and then to 100 K, and relaxed it. r²SCAN at 500 eV (PAW, Γ point, dipole correction) then relaxed it for up to 12 steps, towards 0.12 eV/Å. Atoms tagged 0 stayed where the potentials put them, and those tagged 2 moved as one body. The undoped stacks' and crystalline oxides' values were calculated beforehand in the DFT code, with the same PAW files. A threshold shift is the vacuum step of a blank, which is the same stack with a layer of HfO₂, less this stack's.", "check_against_measurements": "This method missed its check: for six elements, differences between mean shifts were 0.32 V off, where 0.25 was allowed and predicting no change gives 0.44. That supports a large change's direction, and not its size. The other quantities are unchecked. No measured shift was compared for Mo.", "limits": "There is no silicon channel, gate metal or fixed charge, and the layer was put at the interface by hand. The potentials have no explicit long-range electrostatics. PET-MAD's energies favour large dipoles more than r²SCAN's do, so it probably exaggerates differences between layers. The slab's free faces can set its gap. The melt's height is fixed by an assumed volume for each oxide, which the added thickness mostly repeats.", "note": "This is one small glass. Its step scatters from glass to glass by 0.6 to 1.2 V, depending on the layer, so only the mean of many is a prediction. A state's shares are as the DFT code divides it among the atoms, and another division would give other shares.", "zero_of_the_shifts": "The blank only adds HfO₂ to HfO₂, which should shift nothing, yet its vacuum step lies 0.26 ± 0.05 V from that of the stack with no layer, for an unknown cause. So the zero of these shifts is unsure by about that much, and those from the blank were mostly more negative than the measured ones.", "threshold_shift_of_all_cells_V": {"mean": -0.332, "standard_error": 0.071, "cells": 123, "mean_from_the_stack_with_no_layer": -0.061}, "r2SCAN": {"vacuum_step_hafnia_less_silica_eV": -1.056, "slab_gap_eV": 2.49, "highest_filled_state_shares": {"O": 0.95, "Si": 0.0, "Hf": 0.05, "Ta": 0.0, "Mo": 0.0}, "lowest_empty_state_shares": {"O": 0.38, "Si": 0.01, "Hf": 0.02, "Ta": 0.04, "Mo": 0.54}, "threshold_shift_V": -0.57, "largest_force_left_eV_per_angstrom": 0.535, "dopants": {"Mo": {"effective_coordination_number": 4.76, "oxygen_bond_angstrom": 1.836, "share_of_its_oxygens_on_Si": 0.2, "share_of_its_oxygens_on_Hf": 0.6}, "Ta": {"effective_coordination_number": 4.94, "oxygen_bond_angstrom": 1.94, "share_of_its_oxygens_on_Si": 0.33, "share_of_its_oxygens_on_Hf": 0.33}}, "Si_O_Si_bridges": 43, "oxygens_on_one_Si": 11, "O_O_bonds": 0}, "structure_from_the_learned_potentials": {"cell_angstrom": [10.5, 10.5, 30.0], "elements": "O Si O O O O O O O O O O O Si Si Si O O Si Si O O O O Si Si O Si Si O Si O Si O O O O Si O Si Si O O O Si O O O O O Si O O O O O O O Si O Si O Si O O Si Si Si Si O O O O Hf O O O Hf O O O Hf O O Hf O O Hf Hf O O Hf O O O O Hf O O O O Hf Hf O Hf O Hf Hf O Hf O O O Hf O O Hf O O Hf O O O Hf Hf O Hf O O O O Hf Hf O O Hf O O O O O Hf O O O O O Ta O O O O Mo O O O O O Ta Mo Ta O O Ta O O O O Ta O O Ta O", "tags": "10011000111011110011001000001110011011000111110101101001111000011100110012112122211122112221111112212122222121121222112122112111221221122111222111111111111111111111111111111", "positions_angstrom": [[8.642, 0.356, 11.139], [8.002, 7.991, 6.06], [7.133, 3.147, 7.431], [7.788, 6.615, 9.543], [2.687, 6.429, 11.002], [8.863, 3.274, 5.523], [6.727, 7.056, 5.674], [1.797, 2.548, 8.51], [0.822, 7.086, 12.733], [7.02, 7.314, 17.668], [5.454, 5.262, 14.23], [3.029, 1.208, 6.596], [0.456, 9.619, 11.722], [7.098, 0.819, 10.983], [1.86, 3.326, 11.427], [3.799, 5.07, 14.779], [7.755, 9.486, 5.398], [6.931, 1.698, 5.174], [7.014, 4.682, 14.521], [3.95, 9.232, 12.296], [6.109, 5.636, 7.806], [7.339, 0.576, 7.535], [3.005, 3.946, 10.424], [2.779, 5.827, 8.412], [5.842, 5.8, 6.219], [6.678, 1.872, 8.302], [9.803, 2.257, 7.979], [6.895, 0.259, 5.976], [4.909, 9.332, 9.562], [3.219, 6.005, 13.547], [2.025, 6.03, 12.446], [10.271, 7.116, 8.191], [10.006, 3.238, 6.661], [4.324, 0.169, 12.924], [7.483, 5.048, 16.013], [5.298, 10.439, 5.978], [7.287, 3.142, 14.141], [6.978, 1.535, 14.091], [10.113, 4.796, 7.106], [2.876, 5.554, 6.812], [8.895, 7.682, 8.85], [7.07, 2.021, 9.864], [8.069, 0.52, 14.743], [6.096, 10.224, 10.283], [9.922, 10.053, 10.577], [0.547, 2.751, 10.624], [8.03, 8.326, 7.645], [5.05, 5.597, 10.066], [1.516, 6.285, 6.227], [5.072, 8.057, 12.546], [1.007, 8.686, 12.905], [4.183, 9.732, 8.144], [6.694, 1.275, 12.487], [0.881, 2.665, 6.011], [4.234, 6.1, 6.088], [9.328, 8.702, 9.97], [2.59, 8.865, 13.067], [3.745, 9.286, 10.69], [3.408, 5.45, 9.912], [3.01, 3.944, 6.619], [10.464, 6.344, 6.768], [6.355, 4.455, 5.404], [4.367, 0.51, 7.182], [1.351, 4.559, 12.35], [0.239, 0.431, 9.492], [6.179, 6.436, 9.2], [2.219, 2.569, 6.93], [7.271, 3.165, 5.818], [0.419, 2.006, 9.17], [5.563, 7.92, 9.2], [9.401, 7.14, 5.761], [5.075, 1.674, 8.084], [7.479, 10.06, 20.873], [9.112, 10.145, 24.398], [0.191, 0.926, 17.16], [0.404, 9.973, 20.968], [5.612, 8.682, 23.004], [9.078, 5.921, 20.628], [2.112, 0.905, 22.818], [2.113, 3.43, 23.006], [7.362, 0.939, 24.773], [7.518, 8.766, 19.253], [2.279, 4.653, 18.648], [1.972, 9.857, 18.902], [7.361, 7.563, 23.294], [3.86, 6.19, 24.765], [4.082, 8.37, 17.245], [3.926, 3.298, 19.383], [2.112, 10.147, 24.399], [3.863, 8.998, 24.825], [9.11, 0.899, 22.815], [5.605, 0.461, 20.766], [7.404, 2.064, 21.191], [9.213, 7.378, 19.039], [0.383, 1.977, 21.185], [8.53, 4.884, 18.849], [7.385, 3.358, 19.596], [3.862, 0.939, 24.769], [2.112, 8.68, 23.007], [7.22, 7.301, 20.84], [5.613, 6.156, 22.812], [1.944, 5.809, 20.686], [3.862, 2.314, 23.298], [9.112, 3.425, 23.009], [5.612, 4.899, 24.394], [7.359, 3.749, 24.824], [3.86, 7.566, 23.296], [8.867, 6.001, 17.147], [7.361, 8.997, 24.821], [3.672, 8.562, 19.507], [3.701, 10.056, 20.908], [0.363, 3.746, 24.824], [4.627, 3.02, 17.332], [5.613, 10.148, 24.398], [9.114, 8.676, 23.006], [0.359, 6.187, 24.774], [9.223, 0.778, 20.754], [3.951, 7.338, 21.176], [9.115, 6.149, 22.813], [2.033, 0.772, 20.69], [2.106, 6.154, 22.815], [3.862, 3.749, 24.824], [0.252, 4.85, 20.633], [0.387, 8.583, 19.527], [0.361, 7.56, 23.299], [7.455, 2.214, 16.947], [5.571, 5.877, 20.726], [10.127, 4.218, 16.748], [0.362, 8.996, 24.826], [7.361, 6.19, 24.765], [3.711, 4.765, 20.81], [2.112, 4.898, 24.397], [7.361, 2.312, 23.299], [0.26, 7.342, 21.171], [5.683, 4.367, 19.302], [0.362, 2.311, 23.298], [5.612, 3.432, 23.004], [2.197, 5.148, 15.554], [5.69, 1.778, 19.193], [4.391, 5.708, 16.307], [5.614, 0.906, 22.817], [9.112, 4.897, 24.398], [0.36, 0.937, 24.77], [8.878, 1.928, 19.066], [0.506, 6.418, 17.34], [0.201, 9.199, 14.215], [8.966, 7.303, 15.503], [6.397, 7.288, 13.652], [7.6, 5.793, 13.435], [9.108, 9.584, 16.627], [2.489, 0.907, 15.153], [3.77, 3.451, 14.487], [1.287, 4.809, 17.055], [7.406, 4.744, 21.101], [2.518, 2.19, 12.412], [5.557, 9.282, 19.496], [3.888, 2.081, 21.107], [2.416, 1.884, 19.0], [5.553, 1.465, 17.138], [5.225, 7.084, 17.121], [8.963, 9.037, 14.888], [3.978, 0.445, 17.238], [4.871, 6.745, 18.921], [3.587, 1.646, 13.925], [7.009, 10.403, 17.78], [1.91, 2.906, 16.755], [9.262, 9.958, 19.064], [7.677, 8.614, 13.439], [8.698, 0.841, 17.438], [2.016, 7.323, 19.35], [5.527, 1.392, 14.968], [2.044, 1.16, 17.199], [5.873, 7.713, 15.351]]}, "structure_after_r2SCAN": {"cell_angstrom": [10.5, 10.5, 30.0], "elements": "O Si O O O O O O O O O O O Si Si Si O O Si Si O O O O Si Si O Si Si O Si O Si O O O O Si O Si Si O O O Si O O O O O Si O O O O O O O Si O Si O Si O O Si Si Si Si O O O O Hf O O O Hf O O O Hf O O Hf O O Hf Hf O O Hf O O O O Hf O O O O Hf Hf O Hf O Hf Hf O Hf O O O Hf O O Hf O O Hf O O O Hf Hf O Hf O O O O Hf Hf O O Hf O O O O O Hf O O O O O Ta O O O O Mo O O O O O Ta Mo Ta O O Ta O O O O Ta O O Ta O", "tags": "10011000111011110011001000001110011011000111110101101001111000011100110012112122211122112221111112212122222121121222112122112111221221122111222111111111111111111111111111111", "positions_angstrom": [[8.595, 0.399, 11.107], [8.002, 7.991, 6.06], [7.133, 3.147, 7.431], [7.78, 6.628, 9.54], [2.569, 6.531, 10.888], [8.863, 3.274, 5.523], [6.727, 7.056, 5.674], [1.797, 2.548, 8.51], [0.671, 7.208, 12.641], [6.579, 7.633, 17.464], [5.203, 5.307, 14.078], [3.029, 1.208, 6.596], [0.382, 9.736, 11.757], [7.054, 0.855, 10.96], [1.706, 3.455, 11.342], [3.589, 5.226, 14.6], [7.755, 9.486, 5.398], [6.931, 1.698, 5.174], [6.757, 4.889, 14.278], [3.876, 9.327, 12.287], [6.109, 5.636, 7.806], [7.339, 0.576, 7.535], [2.932, 4.023, 10.424], [2.779, 5.827, 8.412], [5.842, 5.8, 6.219], [6.678, 1.872, 8.302], [9.803, 2.257, 7.979], [6.895, 0.259, 5.976], [4.88, 9.343, 9.572], [3.061, 6.18, 13.384], [1.866, 6.157, 12.312], [10.271, 7.116, 8.191], [10.006, 3.238, 6.661], [4.151, 0.306, 12.868], [7.21, 5.348, 15.746], [5.298, 10.439, 5.978], [7.145, 3.366, 13.919], [6.767, 1.798, 13.984], [10.113, 4.796, 7.106], [2.876, 5.554, 6.812], [8.895, 7.682, 8.85], [7.051, 2.057, 9.852], [7.908, 0.885, 14.758], [6.064, 10.254, 10.271], [9.884, 10.099, 10.568], [0.408, 2.891, 10.528], [8.03, 8.326, 7.645], [5.014, 5.628, 10.068], [1.516, 6.285, 6.227], [5.088, 8.249, 12.526], [0.926, 8.776, 12.916], [4.183, 9.732, 8.144], [6.603, 1.359, 12.43], [0.881, 2.665, 6.011], [4.234, 6.1, 6.088], [9.326, 8.738, 9.948], [2.516, 8.915, 13.056], [3.692, 9.34, 10.674], [3.377, 5.509, 9.912], [3.01, 3.944, 6.619], [10.464, 6.344, 6.768], [6.355, 4.455, 5.404], [4.367, 0.51, 7.182], [1.179, 4.69, 12.239], [0.241, 0.467, 9.511], [6.164, 6.446, 9.205], [2.219, 2.569, 6.93], [7.271, 3.165, 5.818], [0.403, 2.031, 9.155], [5.556, 7.936, 9.224], [9.401, 7.14, 5.761], [5.075, 1.674, 8.084], [7.018, 10.504, 20.558], [8.644, 10.628, 24.082], [-0.263, 1.26, 16.762], [-0.02, 10.432, 20.619], [5.143, 9.164, 22.689], [8.647, 6.365, 20.339], [1.643, 1.387, 22.502], [1.644, 3.912, 22.69], [6.894, 1.421, 24.458], [7.069, 9.166, 18.947], [1.844, 5.04, 18.358], [1.475, 10.302, 18.442], [6.892, 8.046, 22.978], [3.392, 6.672, 24.45], [3.628, 8.706, 16.922], [3.464, 3.743, 19.08], [1.644, 10.629, 24.083], [3.395, 9.48, 24.51], [8.642, 1.382, 22.499], [5.135, 0.856, 20.475], [6.99, 2.528, 20.883], [8.798, 7.784, 18.727], [-0.087, 2.442, 20.868], [8.137, 5.284, 18.555], [6.952, 3.773, 19.275], [3.394, 1.422, 24.454], [1.644, 9.162, 22.691], [6.781, 7.751, 20.549], [5.144, 6.638, 22.497], [1.525, 6.289, 20.385], [3.393, 2.797, 22.983], [8.643, 3.907, 22.694], [5.144, 5.381, 24.079], [6.89, 4.232, 24.509], [3.392, 8.048, 22.98], [8.512, 6.325, 16.887], [6.892, 9.48, 24.505], [3.232, 8.987, 19.134], [3.208, 10.494, 20.521], [-0.105, 4.229, 24.509], [4.211, 3.382, 17.066], [5.144, 10.63, 24.082], [8.645, 9.159, 22.691], [-0.109, 6.67, 24.459], [8.763, 1.226, 20.446], [3.451, 7.796, 20.857], [8.647, 6.631, 22.498], [1.566, 1.245, 20.4], [1.638, 6.636, 22.5], [3.394, 4.231, 24.508], [-0.17, 5.323, 20.355], [-0.068, 9.022, 19.182], [-0.107, 8.042, 22.984], [7.028, 2.592, 16.698], [5.125, 6.297, 20.427], [9.704, 4.541, 16.454], [-0.106, 9.478, 24.51], [6.893, 6.673, 24.45], [3.271, 5.216, 20.513], [1.643, 5.38, 24.082], [6.892, 2.794, 22.984], [-0.193, 7.822, 20.855], [5.238, 4.768, 19.014], [-0.106, 2.794, 22.983], [5.143, 3.914, 22.688], [1.884, 5.391, 15.298], [5.301, 2.157, 18.93], [4.066, 5.964, 16.099], [5.146, 1.388, 22.501], [8.644, 5.379, 24.082], [-0.109, 1.419, 24.454], [8.445, 2.335, 18.735], [0.074, 6.751, 16.927], [0.097, 9.248, 14.238], [8.218, 7.682, 15.081], [6.51, 7.636, 13.633], [7.344, 5.988, 13.166], [8.772, 9.744, 16.502], [2.115, 1.077, 14.957], [3.416, 3.6, 14.342], [0.891, 5.091, 16.733], [6.966, 5.193, 20.772], [2.295, 2.252, 12.265], [5.114, 9.69, 19.198], [3.424, 2.536, 20.806], [1.998, 2.281, 18.701], [5.171, 1.84, 16.924], [4.807, 7.43, 16.837], [8.789, 9.449, 14.717], [3.589, 0.808, 17.01], [4.408, 7.162, 18.663], [3.314, 1.788, 13.798], [6.593, 10.737, 17.435], [1.454, 3.204, 16.489], [8.802, 10.394, 18.79], [7.524, 9.161, 13.222], [8.3, 1.176, 17.145], [1.556, 7.768, 19.0], [5.296, 1.66, 14.779], [1.626, 1.43, 16.953], [5.518, 8.012, 15.165]]}, "run_times": ["melt and quench of 2 cells with the learned potential PET-MAD, 64 runs (173 atoms): 2,261 to 5,002 s each on 4 vCPUs (AMD EPYC, Intel Xeon).", "r²SCAN relaxation, 128 runs (173 atoms): 143 to 1,154 s each on 16 vCPUs (AMD EPYC, Intel Xeon).", "HSE06 single point, 4 runs (173 atoms): 465 to 1,065 s each on 16 vCPUs (AMD EPYC, Intel Xeon)."]}